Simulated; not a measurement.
{"formula": "Na2CrTi2S6", "space_group": "C2/m", "property": "magnetic ground state among collinear orders", "method": {"name": "r²SCAN", "program": "dft", "known_error": "On insulators without a U in our tests, it told rightly whether a magnet has a net moment or is an antiferromagnet in 124 of 135, missed measured ordered moments by 0.4 μB on average, and gave an order to 9 of 22 that really have none. Its competing phases and elements may have used any of our builds. Put on one zero, their energies agreed within 0.13 meV per atom in nine of ten, but about one magnetic run in fifty ended in another state."}, "notes": ["The moments are spins alone, and a site's is that within a sphere whose radius is about 0.4 of its atom's shortest bond."], "caution": "Some of these results are doubtful; see the notes after them.", "structure": {"cell": {"a": 6.067, "b": 10.551, "c": 6.993, "beta": 106.03}, "sites": [["Na", "4g", 0, 0.1722, 0], ["Cr", "2c", 0, 0, 0.5], ["Ti", "4h", 0, 0.3447, 0.5], ["S", "4i", 0.2568, 0, 0.286], ["S", "8j", 0.2285, 0.1653, 0.6998]], "relaxed_in": "r²SCAN", "starting_structure": "a calculated one from the Alexandria database"}, "values": {"magnetic_order": "ferromagnetic", "kind_of_order_is_decided_in_this_method": true, "net_moment_μB_per_formula_unit": 4.0, "magnetisation_T": 0.22, "site_moments_μB": {"Cr": 2.73, "Ti": 0.43}, "list_of_orders": [{"order": "parallel spins", "energy_meV_per_magnetic_atom": -3.0}, {"order": "spins opposed in 2/3 of the Cr–Cr pairs at 6.07 Å and all at 7.00 Å", "energy_meV_per_magnetic_atom": -1.8}, {"order": "spins opposed in none of the Cr–Cr pairs at 6.07 Å and all at 7.00 Å", "energy_meV_per_magnetic_atom": -1.4}, {"order": "spins opposed in 2/3 of the Cr–Cr pairs at 6.07 Å and none at 7.00 Å", "energy_meV_per_magnetic_atom": -0.9}, {"order": "parallel spins on Cr with Ti opposed", "energy_meV_per_magnetic_atom": 0}]}, "ground_state": {"method": "r²SCAN", "program": "dft", "energy_above_hull_meV_per_atom": 8}, "notes_on_the_results": {"notes": ["By their coarse meshes of k-points, the list's energies can be several meV off.", "This is the lowest state found from nine collinear starts. The list's distances and energies, per Cr, are from rougher runs with fewer k-points, on the structure relaxed from parallel spins. With the two compared states relaxed and with the full k-points, the best other state lies 2.2 meV per Cr higher. The list leaves out further states, from +85 up. In the list, the state at 0 is a metal.", "Calculated moments can open a gap as narrow as this crystal's in one that is really a metal, as r²SCAN's do in TaSe₂, though a real gap may also be wider."]}}